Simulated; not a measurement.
{"series": "Reduction of Mo(IV) with 1 × fluoride, at a net charge of q, to Mo(III), with a proton for each electron", "what_changes": "the net charge q, by protons", "about": "These values are gathered from the members' own records, and the series may have further members that aren't given here. A pair of members is compared in the methods that have both. The methods disagree on it if two put it in opposite orders, each by more than any stated margin, and it's otherwise too close to tell if one is within that margin. Signs are counted likewise. A percentage is null where the mean size is within the margin. Agreement between methods doesn't show that they're right.", "quantities": [{"quantity": "standard potential against the hydrogen electrode, in V, with 12 outer waters", "methods_and_checks": ["Single points in def2-TZVPD and SMD water, with any CCSD(T) in a local approximation (DLPNO) and near its basis limit, on B3LYP-D4's structures and vibrations of the lowest forms that a learned potential proposed, at 25 °C. Any CCSD(T) has ωB97M-V's outer waters. All methods share their arrangements, which scatter by about 6 kJ/mol a solute, so small differences between members may be chance. Against 76 potentials that were measured, or follow from measured constants, ωB97M-V's values with 12 outer waters were 0.20 V off on average (34% of their mean size), with a mean error of +0.12. The other methods' average misses were: PBE0-D3(BJ) 0.19, r²SCAN-D4 0.31, CCSD(T) 0.08 (on 12). Between like-charged cases that differ only in the ion or the ligand, the 104 changes were off by 35% of their measured mean size, and 96% of the 83 of 0.2 V or more had the right sign. Within one oxidation state, the 46 changes were off by 14% of their measured mean size, and 100% of the 35 of 0.2 V or more had the right sign. The check of ωB97M-V, whose marks were 0.3 V, 50% and 85%, was passed."], "members": [{"member": "q = 0", "note": "[MoF(OH)₃(H₂O)₂] + H⁺ + e⁻ ⇌ [MoF(OH)₂(H₂O)₃].", "ωB97M-V": 0.07, "PBE0-D3(BJ)": 0.0, "r²SCAN-D4": -0.3}, {"member": "q = −1", "note": "[MoF(OH)₄(H₂O)]⁻ + H⁺ + e⁻ ⇌ [MoF(OH)₃(H₂O)₂]⁻.", "ωB97M-V": 0.03, "PBE0-D3(BJ)": -0.04, "r²SCAN-D4": -0.28}], "agreement": {"margin": 0.05, "all methods": {"on_each_member's_sign": {"agree": 0, "disagree": 1, "too_close_to_tell": 1}, "on_each_pair's_order": {"agree": 0, "disagree": 0, "too_close_to_tell": 1}}, "PBE0-D3(BJ) against ωB97M-V": {"on_each_member's_sign": {"agree": 0, "disagree": 0, "too_close_to_tell": 2}, "on_each_pair's_order": {"agree": 0, "disagree": 0, "too_close_to_tell": 1}, "mean_difference": -0.07, "mean_absolute_difference_as_percent_of_the_mean_size": null, "mean_absolute_difference_in_changes_between_members_as_percent_of_their_mean_size": null}, "r²SCAN-D4 against ωB97M-V": {"on_each_member's_sign": {"agree": 0, "disagree": 1, "too_close_to_tell": 1}, "on_each_pair's_order": {"agree": 0, "disagree": 0, "too_close_to_tell": 1}, "mean_difference": -0.34, "mean_absolute_difference_as_percent_of_the_mean_size": null, "mean_absolute_difference_in_changes_between_members_as_percent_of_their_mean_size": null}}}, {"quantity": "standard potential against the hydrogen electrode, in V, with no outer waters", "methods_and_checks": ["Single points in def2-TZVPD and SMD water, with any CCSD(T) in a local approximation (DLPNO) and near its basis limit, on B3LYP-D4's structures and vibrations of the lowest forms that a learned potential proposed, at 25 °C. Each species' form was chosen by ωB97M-V, allowing for outer waters, and so needn't be its lowest without them, or in another method. Against 76 potentials that were measured, or follow from measured constants, ωB97M-V's values with no outer waters were 0.47 V off on average (83% of their mean size), with a mean error of +0.43. The other methods' average misses were: PBE0-D3(BJ) 0.36, r²SCAN-D4 0.27, LC-ωPBE-D3(BJ) 0.44, CCSD(T) 0.29 (on 12). Between like-charged cases that differ only in the ion or the ligand, the 104 changes were off by 29% of their measured mean size, and 99% of the 83 of 0.2 V or more had the right sign. Within one oxidation state, the 46 changes were off by 18% of their measured mean size, and 100% of the 35 of 0.2 V or more had the right sign. The check of ωB97M-V, whose marks were 0.3 V, 50% and 85%, was missed."], "members": [{"member": "q = 0", "note": "[MoF(OH)₃(H₂O)₂] + H⁺ + e⁻ ⇌ [MoF(OH)₂(H₂O)₃].", "ωB97M-V": -0.26, "PBE0-D3(BJ)": -0.37, "r²SCAN-D4": -0.65, "LC-ωPBE-D3(BJ)": -0.21}, {"member": "q = −1", "note": "[MoF(OH)₄(H₂O)]⁻ + H⁺ + e⁻ ⇌ [MoF(OH)₃(H₂O)₂]⁻.", "ωB97M-V": -0.49, "PBE0-D3(BJ)": -0.61, "r²SCAN-D4": -0.89, "LC-ωPBE-D3(BJ)": -0.45}], "agreement": {"margin": 0.05, "all methods": {"on_each_member's_sign": {"agree": 2, "disagree": 0}, "on_each_pair's_order": {"agree": 1, "disagree": 0}}, "PBE0-D3(BJ) against ωB97M-V": {"on_each_member's_sign": {"agree": 2, "disagree": 0}, "on_each_pair's_order": {"agree": 1, "disagree": 0}, "mean_difference": -0.115, "mean_absolute_difference_as_percent_of_the_mean_size": 30.7, "mean_absolute_difference_in_changes_between_members_as_percent_of_their_mean_size": 4.3}, "r²SCAN-D4 against ωB97M-V": {"on_each_member's_sign": {"agree": 2, "disagree": 0}, "on_each_pair's_order": {"agree": 1, "disagree": 0}, "mean_difference": -0.395, "mean_absolute_difference_as_percent_of_the_mean_size": 105.3, "mean_absolute_difference_in_changes_between_members_as_percent_of_their_mean_size": 4.3}, "LC-ωPBE-D3(BJ) against ωB97M-V": {"on_each_member's_sign": {"agree": 2, "disagree": 0}, "on_each_pair's_order": {"agree": 1, "disagree": 0}, "mean_difference": 0.045, "mean_absolute_difference_as_percent_of_the_mean_size": 12.0, "mean_absolute_difference_in_changes_between_members_as_percent_of_their_mean_size": 4.3}}}]}